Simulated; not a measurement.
{"film": "densified amorphous SiO₂", "guest": "Ga", "method": "Plane-wave PAW DFT in our DFT code, at Γ, in fixed periodic cells with one added atom of the guest. Many starts were proposed by a learned potential, and r²SCAN found every structure here, with a cutoff of 330 eV, coarse grids and a held total spin. Energies are single points at those structures, with a free spin and the program's search for lower electronic states, in r²SCAN, r²SCAN+rVV10 and PBEsol at 570 eV, and in HSE06 and DD-PBE0 at 510 eV. (The cutoffs are smooth, and the program's warnings quote their upper ends, 10% higher.) Another method may prefer another site, spin or path than r²SCAN's. DD-PBE0 is PBE0 with 1/ε∞ of exact exchange, here 0.43. A full shell with a wide gap was tested for a magnetic state only in r²SCAN. There is no spin–orbit coupling, and no thermal or zero-point term. A cell's highest filled and lowest empty Kohn–Sham levels are given where they lie at the guest, shifted for its images, which can put them outside the gap.", "cells": "The film is modelled by 5 periodic cells, with no surface, which were chosen from 12 for a low energy and a wide gap. Each was built from chosen groups, with no dangling bond, by Wooten, Winer and Weaire's bond switching on our own rough springs, at a chosen 2.7 g/cm³, so its chemistry is assumed, and a deposited film has more defects. The learned potential PET-MAD-S 1.6 then relaxed each, with or without a brief anneal, and kept whichever of 40 or more local disturbances lowered it, and r²SCAN+rVV10 relaxed it to zero stress. This record uses 2 of them.", "check_against_measurements": "We found no measured energy of solution or charge level to check these against. Ten ions' bonds in silica, two silicate glasses and As₂Se₃ were a mean of 3.7% from those in X-ray absorption, and mostly too long, which missed our mark of 3%. The measured ions have compensating charges nearby, which these lack, and six are in a glass of another composition.", "known_errors": "Cells scatter by a median 0.14 eV, and in 10 trials another seed's first search moved the stablest energy by a mean of 0.15 eV (each about 6% of a typical one), and at worst by 0.65 eV. In cells four times as large, 9 energies at charge +1 moved by a mean of 0.02 eV (about 1%), 16 at +2 by 0.10 eV (2%), and 10 at higher charges by 0.25 eV (5%), and at worst by 0.53 eV. About a tenth of charged sites have a potential that is centred away from the guest, and can be further off. VASP's r²SCAN, at the same structures, differed from 21 energies of solution by a mean of 0.04 eV (1.5%). A search twice as hard found a site over 0.1 eV lower for 16 of 81 charges, and ended that much higher for 3. Real films have rarer and deeper sites, and other defects, than a few small cells do, and their density may differ.", "film_alone": {"atoms_in_a_cell": {"Si": 40, "O": 80}, "density_g_per_cm3": 2.57, "r²SCAN_permittivity_at_Γ_as_a_median_of_three_cells": {"static": 4.32, "optical": 2.33}, "gap_at_Γ_eV": {"r²SCAN": 6.37, "r²SCAN+rVV10": 6.26, "PBEsol": 5.62, "HSE06": 7.54, "DD-PBE0": 10.23}}, "definitions": "An energy of solution is that of moving one atom from its own crystal (orthorhombic (α) Ga, relaxed in each semilocal method on a dense mesh), or from the vacuum, to the lowest site found in a cell. Any electrons go to or from the middle of that method's gap. A real contact sets another Fermi level, and each eV higher adds the charge × 1 eV, so a negative energy needn't mean that the metal dissolves. A charge is the whole cell's, and needn't be the guest's oxidation state. Its images are corrected by Kumagai and Oba's scheme. Charges from 0 to +3 were tried. A learned potential relaxed over 100 starts in a cell, in its voids and its bonds, and at each charge r²SCAN relaxed the lowest few and some others. The guest replaces no atom, so a slow reaction with the film could end lower. A charge has values only if r²SCAN leaves no loose electron, hole or spin in the film in at least half of the cells, though the film's own bonds may take up or give a pair of electrons. A level under 0 or over the gap lies in a band. Two of the film's atoms count as bonded up to 0.33 Å over their covalent radii's sum, unless both are Si, Ge, B or P and they share two or more N, O or C neighbours. A bond is listed as broken or made only if their distance also changes by over 0.5 Å, and a metal's contacts with metals, Si or Ge aren't listed.", "stablest_charge_at_mid-gap": {"r²SCAN": "+1", "r²SCAN+rVV10": "+1", "PBEsol": "+1", "HSE06": "+1", "DD-PBE0": "+1"}, "its_mean_energy_of_solution_eV": {"from_its_crystal": {"r²SCAN": 1.04, "r²SCAN+rVV10": 0.88, "PBEsol": 0.97}, "from_the_free_atom": {"r²SCAN": -1.8, "r²SCAN+rVV10": -2.15, "PBEsol": -2.1, "HSE06": -1.89, "DD-PBE0": -2.12}}, "references'_moments_μB": {"the_free_atom": 1.0}, "mean_charge_levels_over_the_valence_edge_eV": {"r²SCAN": {"+3/+1": 0.89, "+1/0": 4.67}, "r²SCAN+rVV10": {"+3/+1": 0.89, "+1/0": 4.65}, "PBEsol": {"+3/+1": 0.6, "+1/0": 4.44}, "HSE06": {"+3/+1": 1.71, "+1/0": 5.72}, "DD-PBE0": {"+3/+1": 3.41, "+1/0": 7.32}}, "methods_agree_on": {"the_stablest_charge": true, "the_sign_from_its_crystal": true, "the_sign_from_the_free_atom": true}, "by_charge": {"0": {"mean_from_its_crystal_eV": {"r²SCAN": 2.52, "r²SCAN+rVV10": 2.39, "PBEsol": 2.6}, "mean_from_the_free_atom_eV": {"r²SCAN": -0.32, "r²SCAN+rVV10": -0.64, "PBEsol": -0.46, "HSE06": 0.05, "DD-PBE0": 0.09}, "r²SCAN_lowest_sites": {"cell 1": {"from_its_crystal_eV": 2.77, "film's_bonds_changed": "none", "neighbours_Å": "Si 2.62", "guest's_Bader_charge_e": 0.54, "cell's_moment_μB": 1.0, "guest's_Hirshfeld_moment_μB": 0.38, "highest_filled_level": {"over_the_film's_valence_edge_eV": 3.78, "share_on_the_guest": 0.39}, "lowest_empty_level": {"over_the_film's_valence_edge_eV": 5.46, "share_on_the_guest": 0.4}, "atoms_within_3.6_Å_of_the_guest_xyz": "O -0.44 1.18 2.18; O -0.07 -1.01 -2.37; Si 2.45 0.50 -0.78; O 2.60 0.21 0.93; O 1.23 -2.67 -0.27; O 1.77 0.81 -2.32; O -1.71 -2.44 0.75; O -1.75 2.59 0.47; O -2.52 -1.52 -1.54; Si -0.75 2.73 1.74; Si 0.73 0.09 -3.29; O 3.07 -0.98 -1.21; O 0.40 -2.69 2.19; Si -1.19 -2.45 2.27; Si -3.00 -1.91 -0.05; O -1.57 -1.06 3.02; Si -1.45 -1.80 -2.72"}, "cell 2": {"from_its_crystal_eV": 2.27, "film's_bonds_changed": {"broken": {"Si–O": 2}, "made": {"Si–O": 1}}, "neighbours_Å": "O 1.89", "guest's_Bader_charge_e": 0.79, "cell's_moment_μB": 1.0, "guest's_Hirshfeld_moment_μB": 0.02, "highest_filled_level": {"over_the_film's_valence_edge_eV": 3.44, "share_on_the_guest": 0.03}, "atoms_within_3.6_Å_of_the_guest_xyz": "O -0.53 1.80 -0.20; O 2.41 1.45 0.47; O -1.94 1.24 1.80; Si -1.85 2.34 0.54; O 1.30 0.99 -2.66; O 2.32 -0.35 2.25; O -1.33 0.85 -2.92; Si 3.28 0.23 1.08; O 2.34 -1.42 -2.29; O -0.28 -3.38 -1.15"}}}, "+1": {"mean_from_its_crystal_eV": {"r²SCAN": 1.04, "r²SCAN+rVV10": 0.88, "PBEsol": 0.97}, "mean_from_the_free_atom_eV": {"r²SCAN": -1.8, "r²SCAN+rVV10": -2.15, "PBEsol": -2.1, "HSE06": -1.89, "DD-PBE0": -2.12}, "r²SCAN_lowest_sites": {"cell 1": {"from_its_crystal_eV": 1.1, "charge_correction_in_that_eV": 0.39, "film's_bonds_changed": "none", "neighbours_Å": "O 2.48", "guest's_Bader_charge_e": 0.86, "cell's_moment_μB": 0, "highest_filled_level": {"over_the_film's_valence_edge_eV": -0.3, "share_on_the_guest": 0.49}, "lowest_empty_level": {"over_the_film's_valence_edge_eV": 5.05, "share_on_the_guest": 0.61}, "atoms_within_3.6_Å_of_the_guest_xyz": "O 0.60 -1.57 1.82; O 2.05 -1.41 -0.24; O -2.47 -0.51 0.60; O 1.65 1.53 -1.68; O 1.32 2.65 0.59; O -1.88 -1.69 -1.73; Si 1.82 -2.38 1.06; O -1.98 1.43 2.23; Si -3.05 -1.04 -0.84; Si 2.47 2.28 -0.48; Si 0.55 2.47 -2.49; O 1.53 -1.54 -2.81; O -0.72 1.67 -3.10"}, "cell 2": {"from_its_crystal_eV": 0.98, "charge_correction_in_that_eV": 0.4, "film's_bonds_changed": "none", "neighbours_Å": "O 2.42", "guest's_Bader_charge_e": 0.88, "cell's_moment_μB": 0, "lowest_empty_level": {"over_the_film's_valence_edge_eV": 4.65, "share_on_the_guest": 0.62}, "atoms_within_3.6_Å_of_the_guest_xyz": "O 0.61 2.34 -0.03; O -1.36 1.59 1.44; O 2.55 0.00 1.67; O 0.54 -1.43 2.75; Si -0.58 2.96 0.95; O -3.15 -0.92 -0.30; O 3.05 1.54 -0.32; O -1.06 1.14 -3.15"}}}, "+2": {"mean_from_its_crystal_eV": {"r²SCAN": 3.63, "r²SCAN+rVV10": 3.41, "PBEsol": 3.55}, "mean_from_the_free_atom_eV": {"r²SCAN": 0.79, "r²SCAN+rVV10": 0.38, "PBEsol": 0.48, "HSE06": 0.6, "DD-PBE0": 0.04}, "r²SCAN_lowest_sites": {"cell 1": {"from_its_crystal_eV": 3.8, "charge_correction_in_that_eV": 1.51, "film's_bonds_changed": "none", "neighbours_Å": "O 1.96, O 2.03, O 2.09", "guest's_Bader_charge_e": 1.43, "cell's_moment_μB": 1.0, "guest's_Hirshfeld_moment_μB": 0.56, "highest_filled_level": {"over_the_film's_valence_edge_eV": -0.3, "share_on_the_guest": 0.5}, "lowest_empty_level": {"over_the_film's_valence_edge_eV": 1.3, "share_on_the_guest": 0.54}, "atoms_within_3.6_Å_of_the_guest_xyz": "O -0.73 -0.02 -1.82; O -0.25 -2.02 0.05; O -1.70 0.66 1.02; O 2.04 1.43 1.20; O -0.71 2.67 -0.10; Si -1.37 2.31 1.33; O 1.31 1.57 -2.22; O 2.98 -0.26 -0.52; Si 0.22 0.74 -3.04; O 1.58 -2.05 -1.80; Si -0.91 -2.64 1.50; Si -2.40 -0.43 -2.02; Si 0.30 -2.88 -1.35; Si 3.10 0.18 1.05; O -0.19 2.22 2.44; Si -2.82 -0.34 1.81; O -2.31 -1.86 1.63; O -2.92 -1.48 -0.91; O 2.73 -1.09 1.98; O 0.06 -2.28 2.72"}, "cell 2": {"from_its_crystal_eV": 3.47, "charge_correction_in_that_eV": 1.44, "film's_bonds_changed": {"broken": {"Si–O": 1}, "made": {"Si–O": 1}}, "neighbours_Å": "O 1.81, O 2.06, O 2.19", "guest's_Bader_charge_e": 1.42, "cell's_moment_μB": 1.0, "guest's_Hirshfeld_moment_μB": 0.65, "highest_filled_level": {"over_the_film's_valence_edge_eV": -0.66, "share_on_the_guest": 0.57}, "lowest_empty_level": {"over_the_film's_valence_edge_eV": 1.22, "share_on_the_guest": 0.61}, "atoms_within_3.6_Å_of_the_guest_xyz": "O -1.06 1.38 0.50; O 0.56 0.50 -1.92; O 1.66 0.97 1.04; O 1.62 -1.86 -1.62; O -2.01 0.42 -2.24; Si -0.76 1.31 -2.65; Si 2.63 -0.24 1.73; Si 1.71 -0.56 -2.60; Si 1.28 2.54 1.42; Si -1.67 2.06 1.81; O 2.89 -1.29 0.54; O 0.83 3.24 0.08; O 1.61 -0.76 2.85; O -1.16 -2.03 -2.56; O -0.86 2.74 -1.95"}}}, "+3": {"mean_from_its_crystal_eV": {"r²SCAN": 5.63, "r²SCAN+rVV10": 5.37, "PBEsol": 5.38}, "mean_from_the_free_atom_eV": {"r²SCAN": 2.79, "r²SCAN+rVV10": 2.34, "PBEsol": 2.32, "HSE06": 2.23, "DD-PBE0": 1.3}, "r²SCAN_lowest_sites": {"cell 1": {"from_its_crystal_eV": 6.27, "charge_correction_in_that_eV": 3.37, "film's_bonds_changed": "none", "neighbours_Å": "O 1.83, O 1.83, O 1.90, O 1.92", "guest's_Bader_charge_e": 2.04, "cell's_moment_μB": 0, "lowest_empty_level": {"over_the_film's_valence_edge_eV": 2.0, "share_on_the_guest": 0.37}, "atoms_within_3.6_Å_of_the_guest_xyz": "O 1.48 -0.71 0.81; O -0.46 1.72 0.42; O -0.15 -0.15 -1.88; O -1.57 -1.09 -0.20; Si -1.31 -1.41 -1.86; O 0.93 1.25 2.46; O 1.48 1.82 -1.78; O -0.81 -2.07 2.00; Si 1.84 -0.06 2.41; Si 0.25 2.54 1.80; Si -1.57 2.68 -0.47; Si 0.68 0.98 -2.91; Si -2.15 -2.05 1.11; Si 2.43 -2.13 0.34; O -2.31 1.84 -1.63; O 1.30 -3.15 -0.14; O -0.56 -2.79 -1.95"}, "cell 2": {"from_its_crystal_eV": 5.0, "charge_correction_in_that_eV": 3.17, "film's_bonds_changed": {"broken": {"Si–O": 1}, "made": {"Si–O": 1}}, "neighbours_Å": "O 1.76, O 1.94, O 1.97, O 2.08, O 2.10", "guest's_Bader_charge_e": 2.05, "cell's_moment_μB": 0, "lowest_empty_level": {"over_the_film's_valence_edge_eV": 2.43, "share_on_the_guest": 0.35}, "atoms_within_3.6_Å_of_the_guest_xyz": "O 0.98 -0.04 1.47; O 0.73 -1.33 -1.21; O -1.53 0.91 -0.85; O -1.68 -1.14 0.44; O 1.68 0.86 -0.91; Si 2.13 -0.56 -1.69; Si -2.75 -0.26 -0.51; O -0.87 2.57 0.89; Si 0.87 0.44 2.99; Si -1.72 2.60 -0.47; Si -1.70 -2.83 0.51; Si 2.70 1.97 -0.14; Si 0.34 -2.89 -1.75; O -0.72 -3.31 -0.64"}}}}, "run_times": ["the guest's starting places, by geometry alone, 2 runs: 17 to 21 s each on 4 vCPUs (Intel Xeon).", "relaxations with a learned potential, and not DFT, 16 runs (121 atoms): 7 to 23 s each on one shared H100.", "relaxations at each charge, in r²SCAN at the searches' cutoff, in our DFT code, 2 runs (121 atoms): 873 to 1,391 s each on 8 vCPUs (AMD EPYC, Intel Xeon).", "single points in r²SCAN, then r²SCAN+rVV10, then PBEsol, with the search for lower states, in our DFT code, 10 runs (120 to 121 atoms): 51 to 393 s each on 8 vCPUs (AMD EPYC, Intel Xeon).", "single points in HSE06, then DD-PBE0, with the search for lower states, in our DFT code, 2 runs (120 atoms): 13 to 21 s each on one H200.", "single points in HSE06, then DD-PBE0, with the search for lower states, in our DFT code, 8 runs (121 atoms): 14 to 31 s each on one H100.", "relaxations of the film with the guest taken out, in r²SCAN at the searches' cutoff, in our DFT code, 2 runs (120 atoms): 448 to 900 s each on 4 vCPUs (Intel Xeon).", "the free atom in r²SCAN, in our DFT code (1 atoms): 166 s on 8 vCPUs (AMD EPYC).", "the free atom in r²SCAN+rVV10, in our DFT code (1 atoms): 173 s on 8 vCPUs (AMD EPYC).", "the free atom in PBEsol, in our DFT code (1 atoms): 154 s on 8 vCPUs (AMD EPYC).", "the free atom in HSE06, in our DFT code (1 atoms): 164 s on 8 vCPUs (AMD EPYC).", "the free atom in DD-PBE0, in our DFT code (1 atoms): 443 s on 8 vCPUs (AMD EPYC).", "the guest's own crystal, relaxed in r²SCAN, in our DFT code (4 atoms): 36 s on 8 vCPUs (AMD EPYC).", "the guest's own crystal, relaxed in r²SCAN+rVV10, in our DFT code (4 atoms): 31 s on 8 vCPUs (AMD EPYC).", "the guest's own crystal, relaxed in PBEsol, in our DFT code (4 atoms): 22 s on 8 vCPUs (AMD EPYC)."]}